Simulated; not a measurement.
{"material": "amorphous Hf₇₀Sr₃₀ oxide", "nominal_atomic_percent": {"Hf": 25.93, "O": 62.96, "Sr": 11.11}, "how_its_cells_were_made": "The learned potential PET-MAD-S 1.6 cooled 6 melts of about 100 atoms (starting temperature 4400 to 4500 K) at 96 to 99 K/ps, with its pressure corrected to DFT's, to 45% of their starting temperature, and then to 300 K in a few ps. VASP, in r²SCAN+rVV10 without spin, then relaxed each glass's atoms and volume at 0 K. Springs kept the hot anions from pairing. So fast a quench leaves more disorder than a real glass has, and the composition may really crystallise or unmix.", "cell": "Number 3 of 6. One cell's values scatter about the glass's.", "atoms_in_the_cell": {"Hf": 26, "O": 63, "Sr": 11}, "structure": {"method": "A learned potential's quench, last relaxed in r²SCAN+rVV10 by our DFT code.", "cubic_cell_side_angstrom": 11.282, "positions_angstrom": {"Hf": [[1.73, 0.09, 4.99], [10.53, 5.9, 3.89], [10.23, 3.37, 9.65], [4.36, 6.2, 10.87], [5.01, 4.91, 2.52], [7.8, 5.84, 8.66], [5.08, 0.06, 10.53], [5.11, 4.22, 7.73], [0.29, 4.38, 1.41], [5.15, 8.43, 1.44], [1.15, 6.23, 9.54], [7.11, 8.58, 9.97], [5.53, 1.96, 4.49], [10.44, 8.73, 9.26], [9.6, 9.59, 3.83], [10.67, 5.23, 7.0], [7.94, 4.23, 3.49], [7.86, 0.53, 9.31], [2.33, 3.39, 3.73], [0.17, 0.72, 10.66], [4.63, 10.06, 4.44], [8.56, 10.5, 1.06], [1.68, 3.04, 7.64], [2.67, 2.92, 10.96], [0.52, 8.32, 6.21], [2.66, 5.78, 5.75]], "O": [[0.65, 4.4, 3.47], [8.83, 9.9, 10.02], [9.66, 4.5, 5.28], [1.44, 1.59, 3.65], [4.17, 4.4, 0.51], [1.43, 10.03, 6.46], [6.74, 3.9, 1.95], [4.62, 10.3, 0.92], [8.65, 7.22, 10.04], [2.04, 3.29, 1.64], [3.78, 0.76, 5.07], [3.41, 7.43, 1.02], [8.55, 6.23, 3.6], [6.15, 1.58, 9.15], [10.98, 8.06, 4.27], [6.92, 4.81, 7.14], [9.72, 8.94, 1.9], [1.03, 2.44, 9.53], [10.68, 2.95, 0.28], [5.28, 7.99, 10.5], [6.78, 7.62, 8.18], [10.91, 11.01, 4.64], [8.11, 8.89, 4.77], [2.35, 3.68, 5.73], [8.31, 0.55, 7.37], [7.29, 0.53, 0.08], [2.49, 7.7, 6.14], [3.46, 3.18, 8.7], [1.87, 1.09, 0.27], [1.42, 4.8, 10.96], [10.75, 3.2, 7.52], [9.66, 4.09, 2.43], [5.23, 8.45, 3.43], [4.34, 1.79, 11.26], [0.34, 7.74, 10.61], [0.24, 10.39, 9.51], [0.33, 7.4, 8.02], [10.38, 0.14, 0.89], [1.68, 1.3, 6.74], [5.75, 5.18, 9.51], [7.17, 8.9, 0.79], [8.32, 3.92, 9.46], [6.14, 5.02, 4.15], [2.68, 10.11, 3.69], [11.06, 6.29, 1.89], [1.5, 5.11, 7.67], [5.77, 0.19, 3.64], [8.6, 11.13, 2.89], [10.11, 9.23, 7.29], [10.61, 5.26, 9.17], [9.06, 6.34, 7.22], [0.49, 6.13, 5.55], [3.31, 5.35, 3.82], [7.53, 2.47, 4.39], [3.75, 10.7, 9.33], [6.44, 10.28, 9.14], [5.82, 6.4, 1.34], [5.46, 2.64, 6.41], [5.13, 9.77, 6.29], [4.35, 5.7, 6.76], [3.09, 6.62, 9.42], [4.33, 2.9, 3.19], [9.76, 1.36, 9.52]], "Sr": [[1.1, 8.3, 1.62], [3.37, 0.73, 2.08], [8.61, 6.87, 1.25], [10.78, 0.26, 7.32], [4.23, 0.76, 7.46], [10.29, 1.59, 2.95], [4.0, 8.51, 8.1], [6.83, 6.87, 5.41], [6.4, 3.19, 11.02], [8.18, 2.84, 6.66], [7.56, 9.67, 6.84]]}}, "density": {"method": "The volume that VASP's r²SCAN+rVV10 gave after the learned potential's quench.", "known_error": "It was 4% from the measured density (root mean square) in 45 oxide glasses and dense films.", "g_per_cm3": 7.65}, "thermal_conductivity": {"method": "Calculated by the harmonic theory of Allen and Feldman, in r²SCAN+rVV10 without spin, by our plane-wave PAW DFT code. That relaxed the cell's atoms again at its volume, to 0.003 eV/Å, and found its force constants by perturbation theory, at 500 eV and Γ. They were interpolated to 4×4×4 wavevectors, with the long-ranged forces of the Born charges. A mode's diffusivity sums its couplings to the others by the heat flux, and we gave that sum's delta function a Gaussian's standard deviation of 1 meV, which is four spacings of the lower half of the modes. The modes have Bose–Einstein statistics, and the structure is frozen at every temperature. Anharmonicity, the long free paths of sound waves, any electrons' heat and a film's interfaces are left out.", "known_error": "It usually reads low, and it failed its check on films. For about 55 bulk oxide glasses at room temperature, it gave a median 0.8 of the measured value, and 0.65 to 1.1 for eight in ten. About a quarter of those were measured as diffusivities, which we multiplied by our own heat capacities. For 19 oxide and nitride films the median was 0.8 too, but that range was 0.5 to 1.6, and it predicted the changes between one laboratory's films no better than assuming none. In–Zn and In–Ga–Zn oxides read 0.45 to 0.75, and no oxide of Hf or Zr could be checked. Other temperatures are nearly unchecked, and the cold values can be much lower still, as Si₃N₄'s was at 100 K.", "at_300_k_w_per_m_k": 0.677, "along_x_y_and_z_at_300_k_w_per_m_k": [0.638, 0.697, 0.697], "by_temperature_w_per_m_k": {"100 K": 0.358, "150 K": 0.478, "200 K": 0.568, "250 K": 0.632, "300 K": 0.677, "400 K": 0.734, "500 K": 0.765, "600 K": 0.784}}, "dielectric_response": {"method": "Perturbation theory in r²SCAN+rVV10 by our DFT code, on a shifted 2×2×2 mesh, with the ions' part from the harmonic modes at Γ. One soft mode can dominate that part in a cell.", "known_error": "These weren't themselves checked against measurements. In 356 oxide cells both constants were a median 2% above those of a method in VASP, whose static constant erred by about 25% against measured oxides. That one was 1.6 to 1.8 times too high for five of nine films with much La or Zr, and only 0.4 to 0.6 of the four highest measured constants, those of Nb₂O₅, SrTa₂O₆, LaLuO₃ and a bismuth borate.", "electronic_dielectric_constant": 3.8, "static_dielectric_constant": 16.7, "mean_born_charges_e": {"Hf": 4.69, "O": -2.38, "Sr": 2.55}}, "run_times": ["r²SCAN+rVV10 relaxation, perturbation theory with a field and Allen–Feldman sums in our DFT code (100 atoms): 977 s on 16 vCPUs (AMD EPYC)."]}